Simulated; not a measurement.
{"formula": "KTeOF3", "space_group": "P2_1", "property": "surface energy and band edges", "of": {"face": "(0 1 0)", "terminations": ["F, with F at 0.81 Å and Te at 1.80 Å beneath it as cut", "OF, with K at 0.12 Å beneath it as cut"]}, "method": {"name": "r²SCAN on a slab", "program": "dft"}, "notes": ["The cut parts a slightly buckled plane of atoms, and a face that ends in the whole plane can have very different values.", "The cut breaks 4.1 K–F (2.75 to 2.87 Å) and 4.1 K–O (2.70 to 2.85 Å) bonds per nm², for the two new faces together.", "The slab's two sides differ, so its energy and stress are their means, and any pair of numbers is in the order of the terminations.", "The slab is bare and stoichiometric. A learned potential (PET-OMat) chose its cut.", "The values leave out spin–orbit coupling.", "The remaining notes are on the crystal's structure and ground state.", "The gap of a halide in r²SCAN is typically 25 to 35% too narrow, by our tests."], "caution": "Some of these results are doubtful; see the notes after them.", "values": {"mean_surface_energy_J_per_m2": null, "ionisation_energy_eV": null, "electron_affinity_eV": null}, "structure": {"cell": {"a": 6.239, "b": 4.731, "c": 7.937, "beta": 100.34}, "sites": [["K", "2a", 0.1469, 0, 0.3308], ["Te", "2a", 0.3478, -0.0466, 0.7997], ["O", "2a", 0.0852, 0.0188, 0.671], ["F", "2a", 0.249, 0.0327, 1.0221], ["F", "2a", 0.286, 0.5725, 0.8617], ["F", "2a", 0.5544, 0.243, 0.3959]], "relaxed_in": "r²SCAN", "starting_structure": "a calculated one from the Materials Project", "slab": {"atoms": 60, "thickness_A": 23.7, "surface_cell": {"a": 6.24, "b": 7.94, "gamma": 79.7}}}, "ground_state": {"method": "r²SCAN", "program": "dft", "energy_above_hull_meV_per_atom": 84, "magnetic_order": "none"}, "notes_on_the_results": {"notes": ["As cut, the slab has an electric field inside, from a polar cut or from charge that passes between its sides, and it wasn't relaxed. Another termination of this face needn't have one. Such a field tilts a slab's levels, and makes its energy depend on its thickness. So its figures are unreliable, and none is given as a value.", "The remaining notes are on the crystal's structure and ground state.", "The crystal's relaxation moved far from the starting structure.", "The crystal lies 84 meV per atom above another structure of this formula, a measured one (COD 1536507) in space group P4_2/n."], "on_the_method": {"known_error": "None applies, since it gives no value."}}, "run_times": {"this_property": ["The learned potential PET-OMat, first guess at the structure, which DFT may not use (12 atoms): 10 s on 4 vCPUs (AMD EPYC).", "The learned potential PET-OMat, screening and relaxations of candidate slabs, 3 runs (at most 128 atoms): from 2.6 min (1 face) to 11 min (13 faces) on 16 vCPUs, summing to 17 min.", "r²SCAN relaxation in a fixed cell, 2 runs (8 k-points, cell with vacuum): 1.7 min (72 atoms, 9 steps) and 2.0 min (48 atoms, 10 steps) on 16 vCPUs (Intel Xeon).", "r²SCAN single point, 6 runs: from 39 s (48 atoms, 10 k-points, cell with vacuum) to 7.1 min (60 atoms, 63 k-points, cell with vacuum) on 16 vCPUs (Intel Xeon), summing to 14 min.", "r²SCAN single point, 4 runs: from 18 s (12 atoms, 72 k-points) to 43 s (48 atoms, 3 k-points, cell with vacuum) on 4 vCPUs (Intel Xeon), summing to 1.9 min.", "r²SCAN single point with band energies (72 atoms, 10 k-points, bands at 18 k-points, cell with vacuum): 2.3 min on 16 vCPUs (Intel Xeon).", "r²SCAN single point with band energies, 2 runs (12 atoms, bands at 1 k-point): 11 s (24 k-points) and 13 s (36 k-points) on 4 vCPUs (Intel Xeon).", "HSE06 single point with band energies (12 atoms, 24 k-points, bands at 3 k-points): 38 s on 16 vCPUs (Intel Xeon).", "HSE06 single point (48 atoms, 3 k-points, cell with vacuum): 3.7 min on 16 vCPUs (Intel Xeon).", "Together these used 11 vCPU-hours.", "These runs were for 3 cuts of its faces together."]}}